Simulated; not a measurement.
{"formula": "Y2RhSnSi", "space_group": "C2/m", "property": "optical response and colour of a metal", "method": {"name": "r²SCAN", "program": "dft", "known_error": "In our tests on 21 metals, its reflectance near 633 nm missed the measured one by 4 percentage points in the median, but by 19 to 28 in copper, TiN and AuAl₂, and in an earlier test by 38 in VN."}, "notes": ["The spectrum is that of independent particles, without local fields or spin–orbit coupling. The free electrons' damping isn't calculated, but taken as 0.1 eV. The transitions between bands are smeared by 0.1 eV, and their lifetimes, which would smooth peaks and dips, are left out.", "A reflectance is a flat surface's at normal incidence, and the colour is that of its mirror reflection in daylight. They and ε are means over polarisations. The film is free-standing and has that mean ε, and the sunlight is AM1.5G. The sphere is far smaller than the wavelength, and a value for a range is a mean over photon energy.", "The lowest plasmon is taken as the first energy at which ε₁ rises through zero with an ε₂ under 2, or under 5 if that zero is sharp. The strongest peak of energy loss can lie far higher. Over 8 eV ε₁ often grazes zero, so the plasmon can be many eV wide, and another zero could have counted. Its energy hasn't been tested against measurement."], "structure": {"cell": {"a": 10.904, "b": 4.283, "c": 10.617, "beta": 118.57}, "sites": [["Y", "4i", -0.0008, 0, 0.1585], ["Y", "4i", 0.1853, 0, 0.6214], ["Rh", "4i", 0.2663, 0, 0.1099], ["Sn", "4i", 0.4753, 0, 0.6278], ["Si", "4i", 0.3515, 0, 0.9321]], "relaxed_in": "r²SCAN", "starting_structure": "a calculated one from the Open Quantum Materials Database"}, "values": {"unscreened_plasma_energy_of_free_electrons_eV": 2.37, "least_unscreened_plasma_energy_over_polarisations_eV": 1.79, "polarisation_of_plasmon_and_onset": "in the direction in which the crystal conducts best", "lowest_plasmon_eV": 15.37, "interband_onset_eV": null, "reflectance_percent": {"450 nm": 45, "550 nm": 45, "633 nm": 44, "650 nm": 44}, "permittivity_at_633_nm": {"ε1": 6.1, "ε2": 15}, "interband_ε2": {"0.5 eV": 44, "0.75 eV": 29, "1 eV": 22, "1.25 eV": 17, "1.5 eV": 17, "2 eV": 15, "3 eV": 12, "5 eV": 8.9}, "colour_CIELAB": {"L*": 73, "a*": -1, "b*": 1, "C*": 1}, "sunlight_absorbed_by_an_opaque_piece_percent": 52, "daylight_through_a_10_nm_film_percent": 29, "width_of_hyperbolic_range_eV": 0.0, "absorption_of_a_small_sphere_in_water_um2_per_um3": {"400 to 700 nm": 15, "700 to 1350 nm": 6.3}, "mean_interband_ε2_from_800_to_2500_nm": 24}, "ground_state": {"method": "r²SCAN", "program": "dft", "energy_above_hull_meV_per_atom": 45, "magnetic_order": "none"}, "notes_on_the_results": {"notes": ["The free electrons' plasma energy is 2.37 eV (2.6 along b, 2.6 at 3° from a and 1.8 nearly perpendicular to the ab plane). The plasmon is given for light polarised in the direction in which the crystal conducts best. That polarisation's ε₁ first rises through zero at 0.80 eV, but with an ε₂ of 17 that is too damped to count as a plasmon. The lowest zero that is sharp, or has little loss, is the plasmon at 15.37 eV.", "For light polarised in the direction in which the crystal conducts best, the ε₂ of the transitions between bands is already over 1 at 0.3 eV, the lowest energy that is looked at, so no onset is given. A clear window, in which it stays under 1 just above the plasmon, is looked for only where the plasmon lies under 5 eV.", "At 633 nm, depending on the polarisation, the reflectance runs from 39 to 49%, a contrast of 10 points.", "The absorption of a small sphere of it in water has no strong, clear peak between 0.5 and 5 eV, but rises to 50 μm² per μm³ by 5 eV. The sphere's plasmon needs ε₁ near −3.5 and a small ε₂.", "From 4.22 eV to 5.44 eV, ε₁ is negative for one polarisation and positive for another, and that is the widest of several such stretches. But to count as hyperbolic it has to be larger in size than ε₂ in both, and no such range is 0.05 eV wide. Within that stretch it comes nearest at 4.44 eV, where ε is −0.87 + 9.1i at 12° from c and 2.8 + 10i along b."]}, "run_times": {"this_property": ["r²SCAN single point with independent-particle optics (10 atoms, 300 k-points, 150 bands, k·p interpolation between the k-points): 59 s on 16 vCPUs (AMD EPYC)."]}}